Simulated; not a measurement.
{"formula": "Pb2YbSbO6", "space_group": "C2/m", "property": "refractive index and optical absorption", "method": {"name": "r²SCAN by independent particles, moved to HSE06's gap, without excitons, local fields, phonons or spin–orbit coupling", "program": "dft", "known_error": "We have no test on compounds of ytterbium, and in our tests on 54 other crystals with direct gaps over 1.2 eV, it missed the refractive index measured below the gap by 3% on average."}, "notes": ["Spin–orbit coupling, which is left out, splits a partly filled f shell, and may change the gap and this spectrum markedly.", "The onsets share the error of HSE06's gap. We have no test on such magnets, and in our tests on 44 magnetic insulators of 3d metals HSE06 missed the measured gap by 0.7 eV on average.", "Coordinates of k are in the reciprocal axes of the conventional cell.", "The remaining notes are on the crystal's structure and ground state.", "r²SCAN binds trivalent Yb too weakly, by about 0.6 eV for each Yb atom beyond its usual error, and divalent YbCl₂ by 0.4, in our tests against measurement. It also puts Yb's filled 4f levels too high, which narrows the gap of a compound of divalent Yb or closes it.", "Beside the open 4f shell of trivalent Ce, Eu or Yb, the gap in r²SCAN usually opens at the 4f levels, and was 4 to 8 times too narrow in our tests on five oxides.", "With spin–orbit coupling a gap in r²SCAN is usually too narrow, so it needn't be nearer the real one than the gap without.", "r²SCAN can choose the wrong magnetic order, or give one to a crystal that really has none."], "caution": "Some of these results are doubtful; see the notes after them.", "structure": {"cell": {"a": 9.981, "b": 5.833, "c": 5.9, "beta": 124.92}, "sites": [["Pb", "4i", 0.2461, 0, 0.7254], ["Yb", "2a", 0, 0, 0], ["Sb", "2d", 0, 0.5, 0.5], ["O", "4i", 0.2645, 0, 0.1955], ["O", "8j", 0.0451, 0.2597, 0.3107]], "relaxed_in": "r²SCAN", "starting_structure": "a guess, made by putting other elements into another crystal's structure, and relaxing or resizing it with learned potentials"}, "values": {"refractive_index_at_long_wavelengths": 2.1, "electronic_permittivity": 4.42, "refractive_index_at_589_nm": 2.14, "refractive_index_at_589_nm_by_polarisation": {"along b": 2.13, "at 20° from c": 2.14, "at 15° from a": 2.16}, "birefringence_at_long_wavelengths": 0.019, "birefringence_at_589_nm": 0.025, "abbe_number": 36, "onset_of_direct_absorption_at_1_per_μm_eV": 3.58, "onset_above_band_gap_eV": 0.17, "onset_of_direct_absorption_at_10_per_μm_eV": 6.27, "direct_absorption_at_589_nm_per_μm": 0, "efficiency_of_an_ideal_solar_cell_0.5_μm_thick_by_direct_absorption_percent": 0.9}, "ground_state": {"method": "r²SCAN", "program": "dft", "energy_above_hull_meV_per_atom": 19, "magnetic_order": "ferromagnetic", "kind_of_order_is_decided_in_this_method": false}, "notes_on_the_results": {"notes": ["The shift to HSE06's gap, of 2.68 eV, is probably set by d or f levels. It would then be false for the other transitions, and this spectrum far from the real one.", "Every transition is moved up by 2.68 eV, which makes the least direct gap 3.54 eV, as in HSE06. The band gap in HSE06 is 3.41 eV, and without a phonon or the flip of a spin nothing is absorbed between the two.", "The transition across r²SCAN's least direct gap, at the zone-boundary point k = (0.5, 0.5, −0.5), is forbidden or nearly so: its Kane energy 2|p|²/m is under 0.01 eV. The first transition at that point whose mean Kane energy is 1 eV or more lies 2.70 eV higher.", "The polarisations' onsets lie close together: their spread, from where one reaches 1 per μm to where all do, is 0.04 eV.", "Up to 11 eV, the mean ε₂, smoothed by 0.1 eV, has peaks of 0.44 at 3.7 eV and 8.4 at 9.0 eV.", "The shift exceeds the gap that it corrects, so the strength of the absorption near the edge is uncertain. Where that absorption is strong, the index is uncertain too, even at long wavelengths. In a magnet one shift for all transitions is crude, and those within an ion's own shell, which colour many such crystals, are missing. With Pb, spin–orbit coupling could lower the edge by anything from almost nothing to about 1.2 eV, and no value from this spectrum is corrected for that. If p, d or f levels of Pb and Sb form a band edge, spin–orbit coupling mixes them, which can brighten a weak or forbidden transition, though not one that parity forbids. r²SCAN misplaces the f levels of Yb, so the transitions from or to them are unreliable.", "The remaining notes are on the crystal's structure and ground state.", "Another structure of this formula, one built by analogy with a form of Pb₂TmSbO₆, in space group C2/c, lies 6 meV per atom below the crystal.", "The magnetic order is undecided, since the lowest states are too close to rank with confidence.", "The gap depends on the order: in r²SCAN and on the same k-points, another state, with opposed spins and no net moment, has a gap that is 0.06 eV wider."]}, "run_times": {"this_property": ["HSE06 single point with band energies (10 atoms, 48 k-points, bands at 10 k-points, spin-polarised): 4.1 min on 16 vCPUs (AMD EPYC).", "r²SCAN single point with independent-particle optics, 2 runs (10 atoms, 300 k-points, spin-polarised): 58 s (1 k-point for the optics, 19 empty bands) and 5.2 min (36 empty bands, k·p interpolation between the k-points) on 16 vCPUs.", "Together these used 2.7 vCPU-hours."]}}